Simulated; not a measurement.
{"formula": "Hf5Co2Te2", "space_group": "Cmcm", "property": "magnetic ground state among collinear orders", "method": {"name": "r²SCAN", "program": "dft", "known_error": "On metals of V to Ni other than oxides and halides in our tests, it told rightly whether a magnet has a net moment or is an antiferromagnet in 82 of 96, made strong magnets' net moments 14% too large on average, and gave moments to 13 of 22 that have no magnetic order. Its competing phases and elements may have used any of our builds. Put on one zero, their energies agreed within 0.13 meV per atom in nine of ten, but about one magnetic run in fifty ended in another state."}, "notes": ["The values leave out spin–orbit coupling."], "values": {"magnetic_order": "none", "kind_of_order_is_decided_in_this_method": true, "net_moment_μB_per_formula_unit": 0.0}, "structure": {"cell": {"a": 3.754, "b": 13.979, "c": 13.903}, "sites": [["Hf", "4c", 0, 0.1156, 0.25], ["Hf", "8f", 0, 0.2337, 0.638], ["Hf", "8f", 0, 0.4662, 0.135], ["Co", "4c", 0, 0.3081, 0.25], ["Co", "4c", 0, 0.9316, 0.25], ["Te", "8f", 0, 0.1183, 0.039]], "relaxed_in": "r²SCAN", "starting_structure": "a calculated one from the Open Quantum Materials Database"}, "ground_state": {"method": "r²SCAN", "program": "dft", "energy_above_hull_meV_per_atom": 45}, "notes_on_the_results": {"notes": ["No lower state came from starting with parallel or opposed spins."]}}